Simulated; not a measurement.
{"series": "The residual resistivity of amorphous Ru–Si–N with Ru:Si about 3:2", "what_changes": "the share of N", "about": "These values are gathered from the members' own records, and the series may have further members that aren't given here. A pair of members is compared in the methods that have both. The methods disagree on it if two put it in opposite orders, each by more than any stated margin, and it's otherwise too close to tell if one is within that margin. Signs are counted likewise. A percentage is null where the mean size is within the margin. Agreement between methods doesn't show that they're right.", "quantities": [{"quantity": "the residual resistivity, in µΩ·cm", "methods_and_checks": ["The Kubo–Greenwood formula on plane-wave DFT in VASP, with our own extrapolation from an added scattering rate η to none, in three glasses of about 140 atoms that a learned potential quenched, with their atoms at rest after relaxations by a learned potential and then PBEsol. The cells' scatter leaves a value unsure by several per cent or more, in all the methods alike, so close members' order is unsure. We haven't tested the size of the glass's cell, or the speed of its quench. This method missed its lab check on glasses. r²SCAN (or PBEsol, for one with moments) was off by a factor of 1.5 on average, where our limit for passing is 1.35, against the measured resistivities of 14 amorphous alloys of transition metals with Si, Al or N. It was too low for 12 of them, and sevenfold too low for the richest in Si. It also put two of Ti with Si in the wrong order, among three pairs that differ only in composition. All were of two elements, only one had N, and none had Cu, Ru, Rh, Ir, B, C, O or two transition metals."], "members": [{"member": "10.0 at.% N", "note": "Its Si atoms have on average 0.2 N within 2.2 Å. So fast a quench keeps much of the melt's chemical order, and a real film may have more such bonds, and another resistivity.", "r²SCAN": 253.0, "PBEsol": 237.0, "LDA": 234.0}, {"member": "25.0 at.% N", "note": "Above about 300 µΩ·cm, localisation and the functionals' too small gaps matter, so the true value may be far higher. Its elements have begun to part, on the scale of the whole cell, so the value may depend on the cell's size. Its Si atoms have on average 1.4 N within 2.2 Å. So fast a quench keeps much of the melt's chemical order, and a real film may have more such bonds, and another resistivity. A relaxation stopped early, with forces of up to 0.16 eV/Å and pressures of up to 0.0 GPa.", "r²SCAN": 322.0, "PBEsol": 299.0, "LDA": 296.0}, {"member": "40.0 at.% N", "note": "Above about 300 µΩ·cm, localisation and the functionals' too small gaps matter, so the true value may be far higher. In our lab check, glasses with 65% of Si or more came out too low, by up to sevenfold. Up to 4 of a cell's light atoms ended within 1.6 Å of another, and so are bonded to each other. Its elements have begun to part, on the scale of the whole cell, so the value may depend on the cell's size. Its Si atoms have on average 2.8 N within 2.2 Å. So fast a quench keeps much of the melt's chemical order, and a real film may have more such bonds, and another resistivity. A relaxation stopped early, with forces of up to 0.31 eV/Å and pressures of up to 0.0 GPa.", "r²SCAN": 423.0, "PBEsol": 383.0, "LDA": 380.0}], "agreement": {"margin": 10.0, "all methods": {"on_each_member's_sign": {"agree": 3, "disagree": 0}, "on_each_pair's_order": {"agree": 3, "disagree": 0}}, "PBEsol against r²SCAN": {"on_each_member's_sign": {"agree": 3, "disagree": 0}, "on_each_pair's_order": {"agree": 3, "disagree": 0}, "mean_difference": -26.3, "mean_absolute_difference_as_percent_of_the_mean_size": 7.9, "mean_absolute_difference_in_changes_between_members_as_percent_of_their_mean_size": 14.1}, "LDA against r²SCAN": {"on_each_member's_sign": {"agree": 3, "disagree": 0}, "on_each_pair's_order": {"agree": 3, "disagree": 0}, "mean_difference": -29.3, "mean_absolute_difference_as_percent_of_the_mean_size": 8.8, "mean_absolute_difference_in_changes_between_members_as_percent_of_their_mean_size": 14.1}}}]}